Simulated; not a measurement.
{"formula": "CsScPuBr6", "space_group": "P312", "property": "a calculation that gave no result", "of": {"calculation": "a fit to the energies of spin orders", "settings": {"transition": "Curie"}}, "method": {"name": "a fit to the energies of spin orders, for the crystal as relaxed in r²SCAN+U (U = 1 eV on Pu)", "program": "The DFT code for the ground state"}, "notes": ["The remaining notes are on the crystal's structure and ground state.", "An order of f orbitals can distort a crystal far more here than it really does.", "r²SCAN+U can choose the wrong magnetic order, or give one to a crystal that really has none."], "caution": "The crystal's structure or ground state is in some doubt; see the notes after the results.", "structure": {"cell": {"a": 7.302, "c": 8.19}, "sites": [["Cs", "1a", 0, 0, 0], ["Sc", "1d", "1/3", "2/3", 0.5], ["Pu", "1f", "2/3", "1/3", 0.5], ["Br", "6l", 0.0283, 0.3763, 0.3047]], "relaxed_in": "r²SCAN+U (U = 1 eV on Pu)", "starting_structure": "a calculated one from the Alexandria database"}, "ground_state": {"method": "r²SCAN+U", "program": "dft", "energy_above_hull_meV_per_atom": 19, "magnetic_order": "ferromagnetic", "kind_of_order_is_decided_in_this_method": false}, "notes_on_the_results": {"notes": ["The calculation in r²SCAN+U (U = 1 eV on Pu) gave no ordering temperature. The couplings were to be fitted to the energies of collinear orders. 13 runs were made, in cells of up to 18 atoms, of which 7 are left out, for moments that changed their sizes or directions. The k-meshes have 24 to 64 points. The order's distortion, which is averaged out of the structure, is left out of these runs too. It lowers the calculated order, so the model can understate that order's stability and its ordering temperature. That leaves too few to fix the couplings, so there are no values. Spins that turn over or change size with their order don't follow a Heisenberg model.", "The remaining notes are on the crystal's structure and ground state.", "The ground state's moments on plutonium are the spins alone, without the orbital moments that spin–orbit coupling brings. The real moments on plutonium, and their order, may be quite different, or they may vanish.", "The magnetic order is undecided, since the lowest states are too close to rank with confidence.", "An order of the f orbitals strains the crystal by up to 1.5% and shifts atoms by up to 0.07 Å, which is averaged out in the structure that is given."]}, "run_times": {"this_calculation": ["r²SCAN+U single point, 8 runs (18 atoms, spin-polarised): from 60 s to 4.3 min (both of those: 24 k-points) on 16 vCPUs (Intel Xeon), summing to 23 min.", "r²SCAN+U single point, 5 runs (spin-polarised): from 3.6 min (9 atoms, 4×4×4 k-mesh) to 9.7 min (18 atoms, 32 k-points) on 4 vCPUs (Intel Xeon), summing to 29 min.", "Together these used 8.1 vCPU-hours."]}}